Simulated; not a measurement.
{"formula": "TaS2", "space_group": "C2/m", "property": "Bader charges", "method": {"name": "r²SCAN+rVV10, with Bader's analysis of the density", "program": "our DFT code", "known_error": "In our tests on over 100 crystals, our DFT code's and VASP's mean charges of an element differed by 0.01 e in the median, and by about 0.3 e at most, in perchlorates, where our DFT code's match a calculation with all the electrons."}, "notes": ["Sites are numbered by element in the order of the structure's list, and are given only where an element's atoms differ by 0.05 e or more.", "A Bader charge is not an oxidation state: in a salt it's usually smaller, and in an alloy it also counts how the atoms share the space.", "Our own script averages the atoms' charges, and gives any maximum of the density on a bond between two like atoms of a non-metal or metalloid to those atoms.", "Electrons between the atoms, as in an electride, count as an atom's unless the density has a maximum there.", "The values leave out spin–orbit coupling."], "values": {"mean_charges_e": {"Ta": 1.95, "S": -0.98}, "charges_of_unlike_sites_e": {"Ta1": 1.84, "Ta2": 2.01}, "mean_basin_volumes_Å3": {"Ta": 12.1, "S": 23.2}}, "structure": {"cell": {"a": 13.206, "b": 3.366, "c": 8.37, "beta": 109.38}, "sites": [["Ta", "2a", 0, 0, 0], ["Ta", "4i", 0.3421, 0, 0.684], ["S", "4i", 0.022, 0, 0.3076], ["S", "4i", 0.3023, 0, 0.3653], ["S", "4i", 0.3583, 0, 0.9789]], "relaxed_in": "r²SCAN+rVV10", "starting_structure": "a calculated one from the Alexandria database"}, "ground_state": {"method": "r²SCAN+rVV10", "program": "our DFT code", "energy_above_hull_meV_per_atom": 20, "magnetic_order": "none"}, "notes_on_the_results": {"notes": ["The remaining notes are on the crystal's structure and ground state.", "The crystal lies 20 meV per atom above another structure of this formula, a measured one (COD 9007815) in space group P6_3/mmc."]}, "run_times": {"this_property": ["Our DFT code, r²SCAN+rVV10 single point with Bader charges (9 atoms, 480 k-points): 7 s on 16 vCPUs (AMD EPYC)."]}}